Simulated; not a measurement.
{"kind": "a ferroelectric domain wall's energy and its barrier to moving", "material": "BN", "phase": "wurtzite (P6₃mc), whose non-polar parent has flat hexagonal layers. That phase is assumed, and needn't be the stable one, nor switch in practice", "condition": "a bulk crystal strained across its polar axis, by +2% in both directions, with c relaxed, as in a film", "wall": "180° wall on (21-30), an IDB* with a kink every 2½ cells, whose step moves those kinks", "method": "Plane-wave PAW DFT at 0 K, with no applied field and no zero-point energy, in our DFT code, whose builds are named with the runs below. The main method is r²SCAN+rVV10, on whose forces the structures were relaxed. The periodic cell has 108 sites and two walls, and is 23 Å long. Its first two vectors are the single domain's, and its third was free, under that domain's own stress, so that the energies are enthalpies. The two domains were joined at a plane and relaxed, from 3 starts. The learned potential PET-MAD then relaxed 15 shaken or shifted copies of one wall, and DFT tried 1 of the other forms that it found. The step is a climbing elastic band of 7 images, on which one wall moves by 0.85 Å to its next like place, everywhere at once. PET-MAD relaxed 4 starting paths, and DFT 2 of them, with steps that the potential proposed. All that was done again in r²SCAN and PBEsol, each from its own relaxed crystal. The values in LDA and HSE06 are single points on the main method's structures, stretched to each one's own lattice, which tend to agree better than separate relaxations would. Our DFT code's energies are on a 5×3×1 k-mesh through Γ, where the relaxations had it shifted, at a cutoff of 540 eV (510 in HSE06). Its search for lower electronic states was on for each of those points, which were closed shells, without spin. A real wall moves far more easily, by small nuclei and with the help of heat.", "numerical_checks": "In a few early wurtzites and PbTiO₃, VASP's wall energies and barriers on the same structures lay within 3% of these. In 19 walls a search three times as wide changed no energy by over 0.1%, and lowered no barrier by over 3.4 mJ/m² (7%). In short cells of 17 wurtzites and PbTiO₃ the RPA's wall energies lay 3 to 14% over r²SCAN's, and its barriers within 9%. In AgI, CuI and CuBr its energies were 25 to 290% higher, and its barriers up to 41%. In nine fluorites its energies lay within 3%, but for the Pbca wall's, which were about 10 mJ/m² (35 to 71%) lower, and its barriers were up to 54% higher. In longer cells GaN's values moved by under 1%, and the energy and barrier of PbTiO₃'s 90° wall by 1.5 and 11%.", "series": ["The 180° wall on (21-30), an IDB* with a kink every 2½ cells, whose step moves those kinks, in bulk BN that is strained across its polar axis, changing the biaxial strain"], "lab_check": "No measured barrier or binding energy was found, nor any directly measured wall energy, so those are unchecked. The main method met five of six marks on walls' structure and gap, which were set beforehand. At GaN's (10-10) wall one domain's Ga layers lie 7.5 pm along c from the other's N layers, against a measured 8 ± 1 (7% less), and the wall expands by 4.7 pm, against 0 ± 4, which is the miss (1.7% of the planes' spacing; Labat et al., doi:10.1021/acsnano.5b03857). That plane is lower than (11-20), as is seen. The gap there is unchanged within 0.4%, where luminescence suggests a fall of 0.55% (arXiv:1607.04036). That met its mark only barely, so small changes of a gap shouldn't be trusted. In GaN with 31% Sc, the steps between facing columns are 2% larger for the metals, and 15% smaller for N, than those imaged in a film that its authors modelled at that share (arXiv:2312.08645).", "wall_energy_mJ_per_m2": {"r²SCAN+rVV10": 858.5, "r²SCAN": 833.8, "PBEsol": 843.3, "LDA": 894.4, "HSE06": 845.5}, "barrier_to_one_step_mJ_per_m2": {"r²SCAN+rVV10": 614.4, "r²SCAN": 614.4, "PBEsol": 594.7, "LDA": 620.5, "HSE06": 640.3}, "agreement": "The methods agree on the sign of the wall's energy, and span 7% of the largest value. The methods agree on the sign of the barrier, and span 7% of the largest value.", "frame": "The wall lies in the xy plane, with the domain A above it and B below, and a step moves it upwards, so that B grows. From the non-polar parent, A's cations are shifted against its anions towards +x, and B's towards −x, and at a 90° wall both towards +z as well. A row is a line of atoms along x.", "in_r²SCAN+rVV10": {"single_domain": {"lattice_Å": {"a": 2.593, "c": 4.196}, "tensile_stress_GPa": {"a": 20.2, "c": 0.0}, "change_of_polarisation_as_the_wall_passes_by_Berry_phases_µC_per_cm2": 414.2}, "expansion_across_the_wall_pm": 3, "offset_of_A's_cation_lattice_from_B's_along_x_and_y_pm": [67, 0], "rows_across_the_wall": {"columns": "element, height above the wall (Å), shift along x (Å) from the middle of its three anions in the basal plane and the two along c", "rows": ["B -5.4 -0.526", "B -4.8 -0.526", "B -4.5 -0.526", "B -4.0 -0.525", "B -3.7 -0.528", "B -3.1 -0.526", "B -2.8 -0.528", "B -2.3 -0.530", "B -2.0 -0.531", "B -1.4 -0.534", "B -1.1 -0.453", "B -0.6 -0.455", "B -0.3 -0.456", "B 0.3 0.456", "B 0.6 0.455", "B 1.1 0.453", "B 1.4 0.534", "B 2.0 0.531", "B 2.3 0.530", "B 2.8 0.528", "B 3.1 0.526", "B 3.7 0.528", "B 4.0 0.525", "B 4.5 0.526", "B 4.8 0.526", "B 5.4 0.526", "B 5.7 0.526"]}, "bonds_and_charges": {"about": "An ion's neighbours are the counter-ions within 1.27 times the mean of its three shortest bonds.", "in_a_domain": {"B": {"ions_by_number_of_neighbours": {"4": 2}, "shortest_mean_longest_bond_Å": [1.572, 1.583, 1.587], "least_and_most_Bader_charge": [2.25, 2.25]}, "N": {"least_and_most_Bader_charge": [-2.25, -2.25]}}, "within_2.9_Å_of_the_wall": {"B": {"ions_by_number_of_neighbours": {"4": 14}, "shortest_mean_longest_bond_Å": [1.55, 1.577, 1.603], "least_and_most_Bader_charge": [2.25, 2.26]}, "N": {"least_and_most_Bader_charge": [-2.27, -2.24]}}, "the_same_at_the_top_of_the_step": {"B": {"ions_by_number_of_neighbours": {"3": 1, "4": 13}, "shortest_mean_longest_bond_Å": [1.521, 1.573, 1.602], "least_and_most_Bader_charge": [2.25, 2.27]}, "N": {"least_and_most_Bader_charge": [-2.3, -2.2]}}}, "step": {"wall's_area_in_the_cell_Å2": 28.8, "images'_energies_meV": [0, 348, 924, 1103, 729, 1104, 924, 341, 0], "share_of_the_step's_dipole_by_formal_charges": [0.0, 0.1, 0.21, 0.31, 0.5, 0.69, 0.79, 0.9, 1.0], "furthest_move": "B, by 0.67 Å", "order": "The cell's 2 moving rows go one after another.", "field_that_would_tilt_every_image_below_the_start_to_first_order_MV_per_cm": 68.0}}, "in_r²SCAN": {"lattice_Å": {"a": 2.595, "c": 4.199}, "tensile_stress_GPa": {"a": 20.1, "c": 0.0}, "change_of_polarisation_as_the_wall_passes_by_Berry_phases_µC_per_cm2": 413.5}, "in_PBEsol": {"lattice_Å": {"a": 2.592, "c": 4.194}, "tensile_stress_GPa": {"a": 19.7, "c": 0.0}, "change_of_polarisation_as_the_wall_passes_by_Berry_phases_µC_per_cm2": 413.5}, "band_edges": {"about": "On the k-mesh, with the potentials lined up in the middles of the domains.", "r²SCAN+rVV10": {"gap_of_a_single_domain_eV": 5.863, "gap_of_the_cell_with_walls_eV": 5.887, "shifts_of_its_valence_and_conduction_edges_eV": [-0.01, 0.01]}, "HSE06": {"gap_of_a_single_domain_eV": 6.693, "gap_of_the_cell_with_walls_eV": 6.725, "shifts_of_its_valence_and_conduction_edges_eV": [-0.01, 0.02]}}, "structure_in_r²SCAN+rVV10": {"about": "The atoms within 5.5 Å of the plane where the domains were joined, in Å.", "cell": [[4.196, 0.0, 0.0], [0.0, 6.86, 0.0], [0.0, 2.456, 22.981]], "atoms": ["B 1.683 -0.491 -5.391", "N 0.112 -0.492 -5.391", "B -0.414 2.448 -4.825", "N 2.210 2.448 -4.824", "B 1.684 3.918 -4.542", "N 0.112 3.917 -4.542", "B -0.414 -0.002 -3.976", "N 2.210 -0.001 -3.976", "B 1.683 1.469 -3.695", "N 0.112 1.469 -3.694", "B -0.414 4.409 -3.129", "N 2.209 4.408 -3.128", "B 1.682 5.876 -2.848", "N 0.111 5.877 -2.846", "B -0.415 1.957 -2.272", "N 2.214 1.960 -2.274", "B 1.682 3.426 -1.990", "N 0.116 3.424 -1.992", "B -0.417 6.375 -1.420", "N 2.217 6.372 -1.425", "B 1.682 0.966 -1.183", "N 0.115 0.967 -1.178", "B -0.417 3.951 -0.606", "N 2.217 3.944 -0.607", "B 1.681 5.373 -0.331", "N 0.119 5.380 -0.328", "B 0.254 1.487 0.332", "N 1.816 1.480 0.330", "B 2.352 2.908 0.608", "N -0.282 2.915 0.608", "B 0.253 5.893 1.184", "N 1.820 5.892 1.180", "B 2.352 0.485 1.422", "N -0.282 0.487 1.427", "B 0.253 3.433 1.992", "N 1.819 3.435 1.994", "B 2.350 4.902 2.273", "N -0.279 4.899 2.275", "B 0.252 0.983 2.849", "N 1.824 0.983 2.848", "B 2.349 2.451 3.130", "N -0.275 2.452 3.130", "B 0.252 5.390 3.696", "N 1.823 5.390 3.695", "B 2.348 6.861 3.977", "N -0.275 6.860 3.977", "B 0.251 2.941 4.544", "N 1.823 2.942 4.544", "B 2.349 4.412 4.826", "N -0.275 4.411 4.826", "B 0.251 7.351 5.393", "N 1.823 7.351 5.393"]}, "run_times": ["r²SCAN+rVV10 relaxation of the unit cell in our DFT code, with starts or steps proposed by the learned potential PET-MAD, and its Berry phases, 2 runs (4 atoms): 29 to 35 s each on 8 vCPUs (AMD EPYC).", "r²SCAN+rVV10 relaxations and elastic bands of a clean wall in our DFT code, with starts or steps proposed by the learned potential PET-MAD (108 atoms): 859 s on 16 vCPUs (AMD EPYC).", "r²SCAN+rVV10 single points in our DFT code, with a search for lower electronic states (108 atoms): 45 s on 16 vCPUs (AMD EPYC).", "LDA relaxation of the unit cell in our DFT code, with starts or steps proposed by the learned potential PET-MAD, and its Berry phases, 2 runs (4 atoms): 23 to 35 s each on 8 vCPUs (AMD EPYC).", "LDA single points in our DFT code, with a search for lower electronic states (108 atoms): 27 s on 16 vCPUs (AMD EPYC).", "HSE06 relaxation of the unit cell in our DFT code, with starts or steps proposed by the learned potential PET-MAD, 2 runs (4 atoms): 23 to 28 s each on 8 vCPUs (AMD EPYC).", "HSE06 single points in our DFT code, with a search for lower electronic states (108 atoms): 24 s on one H200.", "r²SCAN relaxation of the unit cell in our DFT code, with starts or steps proposed by the learned potential PET-MAD, and its Berry phases, 2 runs (4 atoms): 27 to 34 s each on 8 vCPUs (AMD EPYC).", "r²SCAN relaxations and elastic bands of a clean wall in our DFT code, with starts or steps proposed by the learned potential PET-MAD (108 atoms): 1,197 s on 16 vCPUs (Intel Xeon).", "r²SCAN single points in our DFT code, with a search for lower electronic states (108 atoms): 48 s on 16 vCPUs (AMD EPYC).", "PBEsol relaxation of the unit cell in our DFT code, with starts or steps proposed by the learned potential PET-MAD, and its Berry phases, 2 runs (4 atoms): 21 s each on 8 vCPUs (AMD EPYC).", "PBEsol relaxations and elastic bands of a clean wall in our DFT code, with starts or steps proposed by the learned potential PET-MAD (108 atoms): 1,287 s on 16 vCPUs (AMD EPYC).", "PBEsol single points in our DFT code, with a search for lower electronic states (108 atoms): 44 s on 16 vCPUs (AMD EPYC)."]}